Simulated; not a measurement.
{"fragment": "Al(CH3CH(CH2)CH3)3Br", "formula": "AlC12H27Br", "abbreviations": {"CH3CH(CH2)CH3": "isobutyl, C4H9"}, "face": "γ-TiAl(110)", "about": "Part of a network of reactions for the thermal atomic layer deposition of TiAl on itself. The slab was cut from the crystal at rev-vdW-DF2's lattice (a = 2.808, c = 4.064 Å), and is 8.4 Å thick, with its lowest 57% of atoms held and Al outermost. Its indices are those of the usual four-atom cell, whose a is √2 times that one. In rev-vdW-DF2 it had the lowest surface energy, by only 1 to 3%, of 8 endings of 5 low-index faces that aren't polar, each in its smallest cell, at chemical potentials midway between those of the film's equilibria with its two neighbouring solids. In rev-vdW-DF2's tests of this slab with Cl, CO and an adatom, a finer k-mesh than the energies' moved an energy of adsorption by up to 0.02 eV (1.3%), a wider cell (where the site was the same) by 0.02 eV (1.4%), and more held layers by 0.09 eV (6.0%), where the percentages are of those energies' mean size. The film is taken to be this form of the crystal, though it may grow in another, or be amorphous. The clean slab has no moment in rev-vdW-DF2, but r²SCAN+rVV10 has a magnetic state that is 5 meV an atom lower, which isn't used.", "method": "Plane-wave PAW DFT. rev-vdW-DF2 made the structures and vibrations, from starts that learned potentials proposed, and r²SCAN+rVV10, optB88-vdW and RPBE are single points on those structures. optB88-vdW is close kin to rev-vdW-DF2, so their agreement shows little, and RPBE has no dispersion, so it binds large fragments too weakly. A star marks what is adsorbed. Each fragment is alone in its cell on a clean face, where a film that grows is crowded and rough. Energies are electronic, with no zero-point energy unless they say so. The slab is Al64Ti48, with its lowest 64 atoms held, in a cell of 1.83 nm² by 30 Å, with a dipole correction. Its k-mesh is 2×2 shifted for structures and 2×2 shifted for energies, which are extrapolated from a Gaussian smearing of 0.2 eV. Each energy had a search for lower electronic states. rev-vdW-DF2's also tested for a magnet, and the other methods have spin only where it found one. Free molecules and solids were relaxed in rev-vdW-DF2 too, in cells and meshes of their own, and each method has one cutoff for them and the slab. Atoms count as bonded within 1.22 times the sum of their covalent radii plus 0.1 Å, and hollows of different stacking aren't told apart. Wavenumbers are with the slab held still, so by the reduced mass the stretch of a bond to one of its atoms is too low, by up to about half where that atom is much the lighter.", "search": "The learned potential PET-MAD relaxed 112 starts, which were made by docking it at random sites. It then tried 96 changes to the lowest. Another learned potential relaxed 144 more starts. DFT relaxed 4 of the proposed structures.", "known_errors": ["Against 9 binding energies of H, O and small molecules on Ru, Rh and Ir, derived from measurements, the mean absolute error was 0.33 eV (29% of the mean size) in rev-vdW-DF2, 0.49 (43%) in r²SCAN+rVV10, 0.33 (29%) in optB88-vdW and 0.29 (25%) in RPBE. In rev-vdW-DF2, all of them were too strong. RPBE's error is mostly that of NH₃ and two alkanes, which it binds too weakly or not at all. In rev-vdW-DF2, 7 differences between them of over 0.2 eV (0.61 on average) were 25% off, and 100% had the right sign. So rev-vdW-DF2 missed our pass mark (0.2 eV and 25%, with differences under 50% off and 85% right in sign). Trends between faces are barely tested. No measured case had a halogen, a precursor or a large ligand, or was on Mo or a compound.", "In all 26 whole reactions that were checked against tabulated enthalpies (of metal halides, carbonyls and RuO₄), all four methods put the way from the gaseous precursor to the film too far uphill, by a mean 1.6 to 1.9 eV a molecule (47% to 57% of the mean size). Their spread doesn't show this error, and how it's shared among the steps is unknown.", "A random 75 early fragments were searched again, about three times as hard and from another seed. In rev-vdW-DF2 that found a state over 0.1 eV lower (3% of a mean formation energy) in 6 of them, by at most 0.8 eV. The larger ones among them had had about 50 to 65 starts on PET-MAD, where later ones have 112."], "first_starts_that_became_something_else_on_PET-MAD": {"Al(CH3CH(CH2)CH3)2* + CH3CH(CH2)CH3* + Br*": 10, "Al(CH3CH(CH2)CH3)3* + Br*": 8, "Al(CH3CH(CH2)CH3)* + 2 CH3CH(CH2)CH3* + Br*": 6, "Al(CH3CH(CH2)CH3)2Br* + CH3CH(CH2)CH3*": 4, "others": 1}, "formation_energy_eV": {"reaction": "Al(solid) + HBr(g) + 12 CH4(g) → Al(CH3CH(CH2)CH3)3Br* + 11 H2(g)", "rev-vdW-DF2": 5.14, "r²SCAN+rVV10": 6.01, "optB88-vdW": 4.63, "RPBE": 8.65, "range": "4.02 eV, 66% of their mean size (1.38 eV without RPBE)", "signs": "agree"}, "in_rev-vdW-DF2": {"bonded": "Br to 1 Al", "bonds_to_the_slab_Å": {"Br2–Al(s)": [2.5]}, "own_bonds_Å": {"Al1–Br2": 2.61, "Al1–C3": 2.04, "C3–C6": 1.52, "C6–C8": 1.53, "C6–C12": 1.53, "Al1–C16": 1.99, "C16–C19": 1.54, "C19–C21": 1.53, "C19–C25": 1.53, "Al1–C29": 1.99, "C29–C32": 1.54, "C32–C34": 1.53, "C32–C38": 1.53}, "bader_charge_e": -0.95, "bader_charges_e": {"Al1": 2.24, "Br2": -0.82, "C3": -0.65, "C6": 0.08, "C8": 0.02, "C12": 0.02, "C16": -0.66, "C19": 0.08, "C21": 0.02, "C25": 0.01, "C29": -0.66, "C32": 0.09, "C34": 0.01, "C38": 0.03}, "work_function_eV": {"clean": 4.27, "with_it": 4.58}, "largest_move_of_a_slab_atom_Å": 0.18, "poses_and_their_eV_above_it_on_the_structures_mesh": [["Br to 1 Al", 0.0], ["Br to 1 Al", 0.21]], "structure_Å": "Al1 0.00 0.00 4.19; Br2 1.53 -1.43 2.64; C3 -1.26 0.69 2.74; H4 -0.55 1.29 2.12; H5 -1.52 -0.26 2.21; C6 -2.51 1.48 3.08; H7 -3.03 1.78 2.11; C8 -2.21 2.80 3.79; H9 -1.69 2.62 4.75; H10 -1.57 3.45 3.18; H11 -3.14 3.35 4.01; C12 -3.55 0.65 3.83; H13 -4.49 1.21 3.95; H14 -3.18 0.39 4.84; H15 -3.77 -0.29 3.30; C16 1.45 1.20 4.84; H17 1.07 1.88 5.63; H18 2.13 0.51 5.38; C19 2.27 2.03 3.83; H20 2.38 1.43 2.89; C21 3.68 2.32 4.34; H22 4.23 1.39 4.56; H23 3.64 2.92 5.26; H24 4.27 2.90 3.59; C25 1.56 3.33 3.46; H26 1.38 3.95 4.36; H27 2.17 3.94 2.77; H28 0.58 3.15 2.99; C29 -0.65 -1.37 5.47; H30 -0.92 -0.84 6.40; H31 0.26 -1.96 5.75; C32 -1.78 -2.37 5.14; H33 -2.70 -1.79 4.96; C34 -1.49 -3.17 3.86; H35 -2.31 -3.89 3.66; H36 -1.39 -2.52 2.98; H37 -0.55 -3.74 3.95; C38 -2.04 -3.32 6.30; H39 -2.88 -4.00 6.09; H40 -2.28 -2.77 7.22; H41 -1.15 -3.94 6.51; Al(s) 1.20 -1.20 0.17"}, "run_times": ["a search for a fragment's poses with the learned potential PET-MAD (153 atoms): 2,781 s on 16 vCPUs (Intel Xeon).", "relaxations with a learned potential, and not DFT (153 atoms): 37 s on one shared H100.", "rev-vdW-DF2 relaxation of a slab, 5 runs (112 to 153 atoms): 58 to 418 s each on 16 vCPUs (AMD EPYC, Intel Xeon).", "rev-vdW-DF2 single point on a slab, with a search for lower electronic states, 3 runs (112 to 153 atoms): 33 to 1,334 s each on 16 vCPUs (AMD EPYC, Intel Xeon).", "r²SCAN+rVV10 single point on a slab, with a search for lower electronic states, 2 runs (112 to 153 atoms): 129 to 159 s each on 16 vCPUs (AMD EPYC).", "optB88-vdW single point on a slab, with a search for lower electronic states, 2 runs (112 to 153 atoms): 51 to 106 s each on 16 vCPUs (AMD EPYC).", "RPBE single point on a slab, with a search for lower electronic states, 2 runs (112 to 153 atoms): 94 to 171 s each on 16 vCPUs (Intel Xeon).", "rev-vdW-DF2 force constants of an adsorbate by finite differences in the DFT code, 7 runs (153 atoms): 1,057 to 3,505 s each on 16 vCPUs (AMD EPYC, Intel Xeon)."]}